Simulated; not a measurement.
{"step": "SiHF2* → SiHF* + F*", "face": "Mo₃Si(110)", "about": "Part of a network of reactions for the thermal atomic layer deposition of Mo3Si on itself. The slab was cut from the crystal at rev-vdW-DF2's lattice (a = 4.891 Å), and is 6.7 Å thick, with its lowest 44% of atoms held and Si outermost. In rev-vdW-DF2 it had the lowest surface energy of 15 endings of 5 low-index faces that aren't polar, each in its smallest cell, at chemical potentials midway between those of the film's equilibria with its two neighbouring solids. In rev-vdW-DF2's tests of this slab with Cl, CO and an adatom, a finer k-mesh than the energies' moved an energy of adsorption by up to 0.008 eV (0.5%), a wider cell (where the site was the same) by 0.005 eV (0.3%), and more held layers by 0.05 eV (3.1%), where the percentages are of those energies' mean size.", "method": "Plane-wave PAW DFT in our DFT code. rev-vdW-DF2 made the structures and vibrations, from starts that learned potentials proposed, and r²SCAN+rVV10, optB88-vdW and RPBE are single points on those structures. optB88-vdW is close kin to rev-vdW-DF2, so their agreement shows little, and RPBE has no dispersion, so it binds large fragments too weakly. A star marks what is adsorbed. Each fragment is alone in its cell on a clean face, where a film that grows is crowded and rough. Energies are electronic, with no zero-point energy unless they say so. The slab is Mo48Si24, with its lowest 32 atoms held, in a cell of 1.35 nm² by 22.5 Å, with a dipole correction. Its k-mesh is 2×2 shifted for structures and 3×3 shifted for energies, which are extrapolated from a Gaussian smearing of 0.2 eV. Each energy had a search for lower electronic states. rev-vdW-DF2's also tested for a magnet, and the other methods have spin only where it found one. Wavenumbers are with the slab held still, so by the reduced mass the stretch of a bond to one of its atoms is too low, by up to about half where that atom is much the lighter. Reactants and products are each at their lowest found, and apart, from runs that aren't among those timed here. Atoms count as bonded within 1.22 times the sum of their covalent radii plus 0.1 Å, and hollows of different stacking aren't told apart.", "search": "The learned potential PET-MAD began 18 scans and 40 guesses with the bonds half made, and refined the lowest, which it also tried at 24 other places. Another learned potential climbed from 32 copies of the lowest tops. DFT tried 2 of the lowest paths, and a lower one may exist. Moves between sites and conformers are taken to be faster than the step. One calculator jumped between all these structures, which is the likely cause of any warning on its trajectory's energy.", "known_errors": ["Against 15 barriers of small molecules on Ru, Rh, Ir and NiAl, derived from measurements (three are those of functionals that match molecular beams, one of them RPBE), the mean absolute error was 0.41 eV (46% of the mean size) in rev-vdW-DF2, 0.50 (55%) in r²SCAN+rVV10, 0.35 (39%) in optB88-vdW and 0.16 (18%) in RPBE. On average rev-vdW-DF2 put the 7 from the gas 0.56 eV (77%) too low, the 5 splittings on the surface 0.29 eV (31%) too low and the 3 recombinations 0.28 eV (22%) too high. In rev-vdW-DF2, 29 differences between them of over 0.2 eV (0.87 on average) were 58% off, and 86% had the right sign. So rev-vdW-DF2 missed our pass mark (0.2 eV and 25%, with differences under 50% off and 85% right in sign). RPBE met it. Trends between faces are barely tested. No measured case had a halogen, a precursor or a large ligand, or was on Mo or a silicide.", "A random 162 steps were searched again on PET-MAD alone, about three times as hard and from another seed. In rev-vdW-DF2 its top was over 0.1 eV lower (about 14% of a typical barrier) in 24, and that much higher in 11. Only 10 of the lower ones were converged saddles that lead to the products, and those were at most 0.5 eV lower.", "As a test of the program alone, VASP made r²SCAN+rVV10 single points on the same structures for 1099 steps of smaller fragments without spin. Its barriers differed from our DFT code's by a mean 0.004 eV (0.6% of their mean size), and by at most 0.03."], "outcome": "The top is a saddle that was converged on DFT's forces, with a negative curvature along its mode. DFT relaxations from its two sides gave the structures before and after it. Those could stop at 0.05 eV/Å, so either may be a shelf and no true minimum.", "top_above_the_reactants_eV": {"rev-vdW-DF2": 0.46, "r²SCAN+rVV10": 0.48, "optB88-vdW": 0.51, "RPBE": 0.51, "range": "0.05 eV, 10% of their mean size (0.05 eV without RPBE)"}, "reaction_energy_eV": {"rev-vdW-DF2": 0.25, "r²SCAN+rVV10": 0.28, "optB88-vdW": 0.28, "RPBE": 0.22, "range": "0.06 eV, 23% of their mean size (0.03 eV without RPBE)", "signs": "agree"}, "rates": {"about": "By transition-state theory, at kT/h over the highest in free energy of the top and the two sides, with no tunnelling, diffusion or count of equivalent paths. Where two fragments meet, a constant is per site, and is to be multiplied by both coverages. The adsorbate's atoms vibrate harmonically on a rigid slab, with imaginary modes and those under 50 cm⁻¹ raised to that, which understates the entropy of what is loosely bound.", "°C": [200, 300, 400], "forward": {"rev-vdW-DF2_zero_point_change_to_the_top_eV": -0.02, "rev-vdW-DF2_prefactor_over_the_top_at_300_°C_per_s": "2.8e+12", "log10_rate_constant_per_s": {"rev-vdW-DF2": [7.7, 8.6, 9.2], "r²SCAN+rVV10": [7.6, 8.4, 9.1], "optB88-vdW": [7.3, 8.2, 8.8], "RPBE": [7.2, 8.2, 8.8], "range": [0.5, 0.4, 0.4], "range_without_RPBE": [0.4, 0.4, 0.4]}}, "backward": {"rev-vdW-DF2_zero_point_change_to_the_top_eV": 0.0, "rev-vdW-DF2_prefactor_over_the_top_at_300_°C_per_s": "1.4e+12", "log10_rate_constant_per_s": {"rev-vdW-DF2": [9.8, 10.2, 10.5], "r²SCAN+rVV10": [10.0, 10.4, 10.6], "optB88-vdW": [9.7, 10.1, 10.4], "RPBE": [9.0, 9.6, 9.9], "range": [1.0, 0.8, 0.7], "range_without_RPBE": [0.3, 0.3, 0.2]}}}, "in_rev-vdW-DF2": {"apart": {"SiHF2*": "Si to 2 Mo and 2 Si; H to 1 Mo", "F*": "F to 1 Si", "SiHF*": "Si to 2 Mo and 2 Si; H to 1 Mo"}, "along_the_path": {"before": {"eV_against_the_top_on_the_structures_mesh": -0.45, "parting_F1–Si2_Å": 1.63, "bonded": "Si to 2 Mo and 2 Si; H to 1 Mo"}, "top": {"eV_against_the_top_on_the_structures_mesh": 0.0, "parting_F1–Si2_Å": 2.11, "bonded": "F to 1 Si; Si to 2 Mo and 2 Si; H to 1 Mo"}, "after": {"eV_against_the_top_on_the_structures_mesh": -0.1, "parting_F1–Si2_Å": 2.79, "bonded": "F to 1 Si; Si to 2 Mo and 2 Si; H to 1 Mo"}}, "at_the_top": {"bonds_to_the_slab_Å": {"F1–Si(s)": [1.78], "Si2–Mo(s)": [2.42, 2.6], "Si2–Si(s)": [2.59, 2.62], "H3–Mo(s)": [1.83]}, "own_bonds_Å": {"F1–Si2": 2.11, "Si2–H3": 1.68, "Si2–F4": 1.6}, "bader_charge_e": -0.86, "bader_charges_e": {"F1": -0.88, "Si2": 1.41, "H3": -0.55, "F4": -0.84}, "work_function_eV": {"clean": 4.7, "with_it": 5.0}, "d_band_centre_of_the_bonded_atoms_when_clean_eV": -0.28, "largest_move_of_a_slab_atom_Å": 0.13, "wavenumbers_cm-1": "132i 109 124 153 213 234 301 456 644 868 1222 1538", "structure_Å": "F1 0.00 0.00 1.81; Si2 0.16 2.08 1.48; H3 -1.52 2.00 1.35; F4 0.11 2.38 3.05; Si(s) 0.08 -0.07 0.03; Mo(s) -1.55 1.97 -0.48; Mo(s) 1.57 2.19 -0.48; Si(s) 0.00 4.22 -0.01"}}, "run_times": ["a search for a fragment's poses with the learned potential PET-MAD (76 atoms): 439 s on 16 vCPUs (AMD EPYC).", "a search for a step's saddles with the learned potential PET-MAD (76 atoms): 848 s on 16 vCPUs (AMD EPYC).", "rev-vdW-DF2 search for a saddle and its ends in our DFT code, with the learned potential PET-MAD choosing the steps (76 atoms): 623 s on 16 vCPUs (AMD EPYC).", "rev-vdW-DF2 relaxation of a slab in our DFT code (72 atoms): 31 s on 16 vCPUs (AMD EPYC).", "rev-vdW-DF2 single point on a slab in our DFT code, with a search for lower electronic states, 3 runs (72 to 76 atoms): 19 to 301 s each on 16 vCPUs (AMD EPYC).", "r²SCAN+rVV10 single point on a slab in our DFT code, with a search for lower electronic states, 2 runs (72 to 76 atoms): 95 to 200 s each on 16 vCPUs (AMD EPYC).", "optB88-vdW single point on a slab in our DFT code, with a search for lower electronic states, 2 runs (72 to 76 atoms): 30 to 86 s each on 16 vCPUs (AMD EPYC).", "RPBE single point on a slab in our DFT code, with a search for lower electronic states, 2 runs (72 to 76 atoms): 39 to 62 s each on 16 vCPUs (AMD EPYC).", "searches for saddles and their ends with a learned potential, and not DFT (76 atoms): 9 s on one shared H100.", "rev-vdW-DF2 force constants of an adsorbate by finite differences in our DFT code (76 atoms): 483 s on 16 vCPUs (AMD EPYC)."]}